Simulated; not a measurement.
{"formula": "Li4WO5", "space_group": "P-1", "property": "point defect", "of": {"defect": "C on O's site", "site": ["O", "2i", 0.3684, 0.1752, 0.9583]}, "method": {"name": "r²SCAN supercell at one k-point, searched from several starting structures in PBEsol, relaxed in VASP, given its energies by single points in our DFT code, corrected for its size, and set against HSE06's band edges", "program": "VASP 6.6.1 for the supercells' structures, with our DFT code for their energies, our DFT code for the band edges and the permittivity, and pydefect 0.10.1 for the correction", "known_error": "Twenty-four acceptors' levels were 0.26 eV from measured ones on average, and mostly too deep; formation energies were 0.5 eV off for Schottky and Frenkel pairs, nearly all in halides, and a like calculation of neutral oxygen vacancies was 0.8 eV off. All those tests but the oxygen vacancies' had VASP's energies for the supercells, and not our DFT code's. The cells weren't relaxed again in our DFT code, which would usually change the energies only slightly. A capture's relaxation and emission peak are more sensitive to that."}, "notes": ["The remaining notes are on the crystal's structure and ground state.", "In a wide-gap oxide of Ti, V, Nb, Ta, Mo or W, the gap in r²SCAN is typically 0 to 15% below the measured edge of absorption, by our tests."], "caution": "The crystal's structure or ground state is in some doubt; see the notes after the results.", "structure": {"cell": {"a": 5.059, "b": 5.094, "c": 7.703, "alpha": 108.5, "beta": 101.8, "gamma": 101.29}, "sites": [["Li", "1a", 0, 0, 0], ["Li", "1f", 0.5, 0, 0.5], ["Li", "2i", 0.0703, 0.1929, 0.6977], ["Li", "2i", 0.1945, 0.3846, 0.3893], ["Li", "2i", 0.2788, 0.5965, 0.0982], ["W", "2i", 0.3917, 0.7795, 0.7821], ["O", "2i", 0.0737, 0.6094, 0.8451], ["O", "2i", 0.1663, 0.8118, 0.5722], ["O", "2i", 0.2779, 0.0107, 0.249], ["O", "2i", 0.3684, 0.1752, 0.9583], ["O", "2i", 0.4494, 0.4313, 0.664]], "relaxed_in": "r²SCAN", "starting_structure": "a calculated one from the Open Quantum Materials Database"}, "values": {"host_band_gap_eV": 5.06, "stable_charges": [4, 2, -2], "further_charges_may_be_stable": true, "transition_levels": [{"charges": "+4/+2", "above_valence_band_eV": 2.72, "below_conduction_band_eV": 2.34}, {"charges": "+2/-2", "above_valence_band_eV": 3.03, "below_conduction_band_eV": 2.03}], "formation_energy_with_fermi_level_at_valence_band_top_eV": {"+4": null, "+3": -3.75, "+2": null, "+1": 1.85, "0": 5.26, "-1": 7.55, "-2": 10.5}, "formation_energy_with_fermi_level_in_mid_gap_eV": null, "growth_for_these_energies": {"favours_the_defect": "most", "chemical_potentials_from_elements_at_0_K_eV": {"C": 0.0, "O": -3.84}, "in_equilibrium_with": ["elemental C", "solid Li₆WO₆ from OQMD", "solid WC from the Materials Project"]}, "capture_of_a_carrier": {"charge_before": -2, "captures": "hole", "zero_phonon_line_eV": 2.95, "relaxation_energy_eV": null, "mean_phonon_energy_meV": null, "huang_rhys_factor": null, "classical_barrier_to_nonradiative_capture_eV": null, "emission_peak_if_radiative_eV": null, "emission_width_at_300_K_eV": null}}, "ground_state": {"method": "r²SCAN", "program": "our DFT code", "energy_above_hull_meV_per_atom": 0, "magnetic_order": "none"}, "notes_on_the_results": {"notes": ["Charges from +4 to −2 were calculated, in a supercell of 100 atoms whose images lie 10.1 Å apart. There, at one mean-value k-point, away from Γ, VASP relaxed 24 defect structures with PBEsol, and then, with r²SCAN, the best at each charge that the defect held. A relaxation stops, often at its first step in the second functional, once it is predicted to gain under 4 meV more in the first or 8 meV in the second, and that gain is counted. One that runs out of steps may have up to 50 meV left. The size correction (after Kumagai and Oba) uses a static permittivity of 15 to 23 by axis. Of three sites it is on the one that is lowest at a charge of −2, by 0.67 and 1.47 eV in PBEsol. Its other charges were started only there, and on another site its levels may differ. Of the five sites that O has, only three were calculated.", "Aligned by the mean electrostatic potential, HSE06's valence-band top lies 0.77 eV below r²SCAN's, and its conduction-band bottom 0.41 eV above r²SCAN's, whose gap is 3.87 eV with the supercell's settings. These values leave out spin–orbit coupling, which narrows the ground state's gap by 0.07 eV. Unless it is said below, a deep level stays put while those edges move, so its depth changes by that edge's shift.", "The formation energies and levels are from single points in our DFT code with r²SCAN, at the same k-point, on the structures that VASP relaxed: the perfect cell's and the defect's at charges of +4, +3, +2, +1, 0, −1 and −2. The elements' energies are our DFT code's too, as the chemical potentials are. The structures, the spins, the orbitals that decide which states count and the relaxation that follows a capture are VASP's. So are r²SCAN's own gap and band edges above, and the energy by which the perfect crystal traps a carrier, which therefore compares only roughly with the energies here.", "The level (+4/+2) takes more than one electron at once (negative U), and there the charge +3 lies 0.60 eV higher. The level (+2/−2) takes more than one electron at once (negative U), and there the charge +1 lies 0.45 eV higher, 0 lies 0.83 eV higher and −1 lies 0.08 eV higher.", "At a charge of −2, it has 2 W at 1.93 Å and 4 Li at 2.11 to 2.22 Å, where O had 2 W at 2.03 to 2.08 Å and 4 Li at 2.04 to 2.29 Å. At a charge of +2, it has 1 O at 1.28 Å and 2 W at 2.04 Å, where O had 2 W at 2.03 to 2.08 Å and 4 Li at 2.04 to 2.29 Å (of which 4 Li are now 2.82 to 3.91 Å away), and lies 1.6 Å off the site. At a charge of +4, it has 2 O at 1.32 Å and 1 Li at 2.10 Å, where O had 2 W at 2.03 to 2.08 Å and 4 Li at 2.04 to 2.29 Å (of which 3 Li are now 2.33 to 2.94 Å away and 2 W are now 3.01 to 3.58 Å away), and lies 1.5 Å off the site, and one Li atom has moved 0.8 Å away from the defect's site.", "At a charge of −2 the defect can capture a hole from the valence-band top, which frees 2.95 eV. The energy that the atoms then give to phonons is too sensitive to the small forces that were left on the initial structure, so it isn't given, and nor is what follows from it. Any error in HSE06's gap passes into these energies. This capture is at the level (−1/−2), 2.95 eV above the valence-band top and 2.11 eV below the conduction-band bottom. That isn't among the levels above, since the state at a charge of −1 misses being stable by 0.08 eV where it comes nearest. In that state, with one unpaired electron and 47% of the atoms' spin on one C, it has 2 W at 2.02 Å and 4 Li at 2.15 to 2.25 Å, where O had 2 W at 2.03 to 2.08 Å and 4 Li at 2.04 to 2.29 Å. The hole is taken from its band's edge, though by this method it first traps itself in this crystal, by 0.96 eV, which would lower the zero-phonon line by as much.", "O₂ is taken as no richer than at 1000 K and 1 bar, and all else is at 0 K. With the Fermi level near enough to the valence-band top its energy is below zero, so it would form until it had pushed the Fermi level back.", "The size correction reaches 1.7 eV, so the energy at a charge of +4 is less sure. No charge more positive than +4 was calculated, though it may reach one, so a level may be missing, and the formation energy too high. Only the nearest neighbours are listed, so longer bonds may be left out. In such a compound of W, HSE06's gap may be too wide as well as too narrow, and the levels' depths err with it. The edges' error also passes into the formation energies of charged states, and of those with a shallow or localised carrier.", "At one or more charges, the potentials at the distant atoms, on which the correction for the supercell's size is aligned, disagree among themselves. So that correction is unusually uncertain there, and the values that it's likeliest to spoil aren't given.", "With two or more holes, this defect may have a lower structure than the search found, since the atoms around it can then bond or move in more ways than were tried. So the values that this is likeliest to change aren't given, and the others are for the structures that were found.", "The remaining notes are on the crystal's structure and ground state.", "Learned potentials relaxed some other structures of this formula and put them higher, and DFT didn't calculate them, so one may still be lower."]}, "run_times": {"this_property": ["Our DFT code, r²SCAN single point (20 atoms, 72 k-points): 14 s on 4 vCPUs (AMD EPYC).", "Our DFT code, HSE06 single point with band energies (20 atoms, 40 k-points, bands at 7 k-points): 95 s on 16 vCPUs (AMD EPYC).", "Our DFT code, r²SCAN single point with band energies (20 atoms, 120 k-points, bands at 4 k-points): 5 s on 16 vCPUs (AMD EPYC).", "Our DFT code, r²SCAN DFPT Γ-point phonons, permittivity and Born charges with their ground state (20 atoms, 72 k-points, further k-points of its own for the field's response): 46 s on 16 vCPUs (AMD EPYC).", "pydefect, finite-size charge corrections, 28 runs: 2 to 3 s each on 4 vCPUs (AMD EPYC), summing to 64 s.", "Our DFT code, r²SCAN single point, 8 runs (100 atoms, 1 k-point): from 9 s to 45 s (spin-polarised, charged cell) on 4 vCPUs (Intel Xeon), summing to 3.5 min.", "Its runs, timed or not, include those on the perfect crystal, and any on an element, but not those behind its hull of competing phases."]}}